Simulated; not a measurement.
{"formula": "CrF2", "space_group": "P2_1/c", "property": "magnetocrystalline anisotropy and orbital moments", "method": {"name": "r²SCAN with spin–orbit coupling, in the projected form, by second variation, without the spins' canting", "program": "dft", "known_error": "Our tests hardly cover such a crystal, and so don't give its error. r²SCAN has no unique form for spins that can tilt. On 60 random magnets with small cells, in the DFT code but with older PAW data and coarser k-meshes, the spin–orbit part in its multicollinear form, which we trust less, differed from the projected form's by a median of 21%, and had the other sign for 6."}, "notes": ["The anisotropy field is 2K/M, the magnetic hardness is √(K/μ₀M²), and the bound on the energy product is for a coercivity as large as that field.", "The anisotropy is for 0 K, and includes the dipolar energy. We haven't tested the orbital moments against measurements.", "The remaining notes are on the crystal's structure and ground state.", "In our tests on five chlorides and bromides, the gap in r²SCAN with a U was up to 1.5 eV too narrow. We have tested no fluoride, whose gap may be several eV too narrow.", "r²SCAN+U can choose the wrong magnetic order, or give one to a crystal that really has none."], "caution": "Some of these results are doubtful; see the notes after them.", "values": {"anisotropy_constant_MJ_per_m3": 0.86, "anisotropy_energy_meV_per_magnetic_atom": 0.21, "easy_axis": "[1 0 0.38]", "hard_axis": "[−0.12 0 1]", "direction_is_clear_of_the_known_error": null, "anisotropy_field_T": 1.8, "magnetic_hardness_parameter": 0.88, "bound_on_the_energy_product_kJ_per_m3": 282, "spin_magnetisation_T": 1.19, "orbital_moments_μB": {"spins along [1 0 0.38]": {"Cr": -0.027}, "spins along b": {"Cr": -0.016}}}, "structure": {"cell": {"a": 3.57, "b": 4.679, "c": 5.533, "beta": 122.04}, "sites": [["Cr", "2a", 0, 0, 0], ["F", "4e", 0.2473, 0.1969, 0.7949]], "relaxed_in": "r²SCAN+U (U = 1 eV on Cr)", "starting_structure": "a measured one from the Crystallography Open Database"}, "ground_state": {"method": "r²SCAN+U", "program": "dft", "energy_above_hull_meV_per_atom": 14, "magnetic_order": "ferromagnetic"}, "notes_on_the_results": {"notes": ["These values may be far off, even in sign, since it is an insulator whose Cr has 4 of one spin's d orbitals, and none of the other's, over 80% full.", "Spin–orbit coupling is added to the collinear state by second variation. In r²SCAN the spin moments within atomic spheres are Cr 3.11, F 0.03 μB. This calculation leaves out the U, so its moments and gap differ from the ground state's. Without spin–orbit coupling, and on a rough k-mesh, the gap is about 1.5 eV.", "The easiest direction comes out as [1 0 0.38]. Spins along b cost 0.211 meV per magnetic atom more, and along [−0.12 0 1], the hardest, 0.302. The barrier between the first two is K = 0.86 MJ/m³. In our tests on insulators semilocal functionals have missed by as much as this K, so which direction is easiest is in some doubt.", "In meV per magnetic atom, the energy along b less that along [1 0 0.38] is made of +0.209 from spin–orbit coupling in second variation and +0.002 from the dipolar fields between the atoms (without a sample's shape). Half the change in each element's spin–orbit energy is Cr +0.214, F −0.004. That splits what two elements cause together equally between them, and would add up to the first part if second order were exact.", "Orbital moments are means over a site's atoms, projected on orthogonalised (Löwdin) atomic orbitals, in second variation, and positive where parallel to the atom's spin.", "The dipolar part is summed over the spin density of the run without spin–orbit coupling. It leaves out each atom's field on itself, taking an atom to be all the points that lie nearest to it. With touching spheres as the atoms, it would be +0.014 meV per magnetic atom, in place of +0.002.", "In its projected form, r²SCAN sees the spin density only along the direction that is being tested, so a tilt of the spins away from that direction has no exchange field. Symmetry lets the spins cant when they lie along some of these directions. The projected form leaves out the energy of that canting, which can exceed the whole anisotropy, and reverse its sign. Second variation in the multicollinear form, which includes canting but can also give an ion a false anisotropy, above all one of spin ½, would make the whole energy along b less that along [1 0 0.38] +0.194 meV per magnetic atom, in place of +0.211.", "The finest k-mesh has 1,008 points, with a smearing of 0.05 eV. The directions are compared by their free energies at that smearing. The PAW data and the cutoff, of 627 eV, are the defaults of the DFT code.", "The remaining notes are on the crystal's structure and ground state.", "The lowest calculated mixture of competing phases rests on the fitted energy of Cr, with which that metal's compounds are usually off by 0.1 eV for each of its atoms, and seldom by over 0.3. Alloys and other metal-rich compounds of Cr are left out in r²SCAN+U, and one of them might lower the mixture."]}, "run_times": {"this_property": ["r²SCAN single point (6 atoms, 126 k-points, spin-polarised): 7 s on 4 vCPUs (Intel Xeon).", "NumPy and SciPy, dipolar sum over the spin density: 2 s on 4 vCPUs (Intel Xeon).", "r²SCAN single point with force-theorem magnetic anisotropy, continued from the converged state, 2 runs (6 atoms, 126 k-points, 1,008-point k-mesh for the non-self-consistent bands, spin-polarised): 48 to 65 s each on 4 vCPUs (Intel Xeon).", "Together these used 8.1 vCPU-minutes."]}}